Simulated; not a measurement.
{"formula": "MoCr", "space_group": "Imma", "property": "plasma frequency and Fermi velocity", "method": {"name": "r²SCAN", "program": "The DFT code and BoltzTraP2 26.3.1", "known_error": "In our tests on 28 metals, its plasma frequencies missed the measured ones by 13% in the median and were mostly too high, most of all in the magnets Fe and FeSn, at 1.7 and 2.6 times the measured."}, "notes": ["BoltzTraP2 interpolated the bands from 315 irreducible k-points. The sums over the Fermi surface are at 300 K, without spin–orbit coupling. The plasma frequency is Drude's, unscreened. All electrons are taken to have one mean free path λ, which isn't calculated. Correlations that make electrons heavier are left out.", "These are the figures of the magnetic order that is given, and can change much with that order.", "The remaining notes are on the crystal's structure and ground state.", "r²SCAN puts the magnetic metals Cr, Fe and Co too low in energy beside many of their compounds, so one that has been made can seem unstable, most of all where that element is among its competing phases.", "r²SCAN can give a metal moments that are too large, or that the real one lacks, and can choose the wrong order."], "values": {"plasma_frequency_eV": 4.81, "rms_fermi_velocity_1e5_m_per_s": 6.25, "resistivity_times_mean_free_path_1e-16_ohm_m2": 13.8, "lowest_plasma_frequency_eV": 4.15, "highest_plasma_frequency_eV": 5.12, "resistivity_times_mean_free_path_along_best_axis_1e-16_ohm_m2": 12.1, "resistivity_times_mean_free_path_along_worst_axis_1e-16_ohm_m2": 18.9}, "structure": {"cell": {"a": 3.057, "b": 4.281, "c": 8.612}, "sites": [["Mo", "4e", 0, 0.25, 0.1268], ["Cr", "4e", 0, 0.25, 0.6226]], "relaxed_in": "r²SCAN", "starting_structure": "a calculated one from the Alexandria database"}, "ground_state": {"method": "r²SCAN", "program": "dft", "energy_above_hull_meV_per_atom": 161, "magnetic_order": "antiferromagnetic"}, "notes_on_the_results": {"notes": ["The plasma frequency is 5.12 eV along a, 5.09 along b and 4.15 along c, with a root mean square of 4.81. On their own k-mesh, these sums have 0.32 states per eV and atom at the Fermi level.", "The resistivity times λ is 12.1 × 10⁻¹⁶ Ω m² along b, 12.3 along a and 18.9 along c, with a harmonic mean of 13.8.", "The remaining notes are on the crystal's structure and ground state.", "Another structure of this formula, one from the Materials Project in space group Cmmm, lies 33 meV per atom below the crystal."]}, "run_times": {"this_property": ["r²SCAN single point with band energies, 3 runs (8 atoms, 792 k-points, spin-polarised): from 20 s (bands at 315 k-points) to 30 s (bands at 320 k-points) on 16 vCPUs (Intel Xeon), summing to 72 s.", "BoltzTraP2, band interpolation and Boltzmann transport, 2 runs (8 atoms, 16 bands): 10 s (120 irreducible k-points) and 10 s (315 irreducible k-points) on 4 vCPUs (Intel Xeon).", "Together these used 21 vCPU-minutes."]}}